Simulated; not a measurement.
{"material": "amorphous SiO₂/largely crystalline HfO₂ with an oxide layer of 50% Li and 50% Ta", "family": "dipole layers between amorphous silica and largely crystalline hafnia", "design": {"dopant": "Li", "codopant": "Ta", "share": 50}, "added_cations_1e14_per_cm2": {"Li": 3.63, "Ta": 3.63}, "method": "Learned potentials made this structure. NEP89 quenched the two films, and PET-MAD relaxed them, and then, with every mass set to 25 u, melted the middle of the stack at 5000 K, held it at 3200 K for 4.5 ps, cooled it to 1400 K in 9 ps and then to 100 K, and relaxed it. r²SCAN at 500 eV (PAW, Γ point, dipole correction) then relaxed it for up to 12 steps, towards 0.12 eV/Å. Atoms tagged 0 stayed where the potentials put them, and those tagged 2 moved as one body. The undoped stacks' and crystalline oxides' values were calculated beforehand in the DFT code, with the same PAW files. A threshold shift is the vacuum step of a blank, which is the same stack with a layer of HfO₂, less this stack's.", "check_against_measurements": "This method missed its check: for six elements, differences between mean shifts were 0.32 V off, where 0.25 was allowed and predicting no change gives 0.44. That supports a large change's direction, and not its size. The other quantities are unchecked. No measured shift was compared for Li.", "limits": "There is no silicon channel, gate metal or fixed charge, and the layer was put at the interface by hand. The potentials have no explicit long-range electrostatics. PET-MAD's energies favour large dipoles more than r²SCAN's do, so it probably exaggerates differences between layers. The slab's free faces can set its gap. The melt's height is fixed by an assumed volume for each oxide, which the added thickness mostly repeats.", "note": "This is one small glass. Its step scatters from glass to glass by 0.6 to 1.2 V, depending on the layer, so only the mean of many is a prediction. A state's shares are as the DFT code divides it among the atoms, and another division would give other shares.", "zero_of_the_shifts": "The blank only adds HfO₂ to HfO₂, which should shift nothing, yet its vacuum step lies 0.26 ± 0.05 V from that of the stack with no layer, for an unknown cause. So the zero of these shifts is unsure by about that much, and those from the blank were mostly more negative than the measured ones.", "threshold_shift_of_all_cells_V": {"mean": -0.584, "standard_error": 0.069, "cells": 128, "mean_from_the_stack_with_no_layer": -0.319}, "r2SCAN": {"vacuum_step_hafnia_less_silica_eV": -1.386, "slab_gap_eV": 3.805, "highest_filled_state_shares": {"Si": 0.0, "O": 0.95, "Hf": 0.04, "Ta": 0.01, "Li": 0.0}, "lowest_empty_state_shares": {"Si": 0.02, "O": 0.39, "Hf": 0.03, "Ta": 0.55, "Li": 0.0}, "threshold_shift_V": -0.215, "largest_force_left_eV_per_angstrom": 0.083, "dopants": {"Li": {"effective_coordination_number": 2.92, "oxygen_bond_angstrom": 1.954, "share_of_its_oxygens_on_Si": 0.15, "share_of_its_oxygens_on_Hf": 0.85}, "Ta": {"effective_coordination_number": 4.72, "oxygen_bond_angstrom": 1.912, "share_of_its_oxygens_on_Si": 0.18, "share_of_its_oxygens_on_Hf": 0.65}}, "Si_O_Si_bridges": 44, "oxygens_on_one_Si": 8, "O_O_bonds": 0}, "structure_from_the_learned_potentials": {"cell_angstrom": [10.5, 10.5, 28.0], "elements": "Si Si Si Si O Si O O O O O O O O Si O Si O O O O Si Si O Si O Si Si O Si O Si O O Si O O Si Si O Si O O O Si O Si O O O O O O O O Si O O O Si O O O O O O Si O O O Si O O O O Hf Hf Hf O O Hf O Hf O Hf O O Hf O O Hf Hf O O Hf Hf O O Hf Hf O O O O Hf O O Hf O Hf O O Hf O O O O O O O Hf O O O O Hf Hf O O O O O Hf Hf O O O O O O O O Hf Hf O O O Ta O Li Li Ta Ta O O O O O Li Li O Ta O O", "tags": "10110101010010101001100110010000001010010001110011011111001011010101111012222222211112211112212111111122111221212121221211121121221112221212222211111111111111111111", "positions_angstrom": [[8.103, 7.644, 12.798], [0.029, 0.477, 6.066], [5.36, 1.183, 10.772], [1.39, 1.084, 9.757], [0.359, 4.674, 5.426], [9.51, 2.562, 10.835], [9.82, 3.483, 7.448], [9.198, 1.099, 11.5], [0.684, 6.24, 7.636], [6.713, 7.433, 13.65], [0.181, 1.954, 5.414], [3.672, 9.9, 7.718], [0.212, 7.628, 9.672], [10.15, 7.222, 5.437], [4.765, 3.857, 9.358], [7.643, 7.976, 5.515], [10.302, 6.186, 9.007], [6.54, 6.491, 7.313], [8.519, 3.264, 5.146], [8.104, 9.029, 11.947], [2.233, 6.428, 10.877], [5.299, 6.483, 8.325], [2.772, 0.63, 7.116], [5.541, 2.551, 9.926], [8.147, 10.408, 11.097], [7.267, 3.893, 7.368], [9.726, 9.904, 8.586], [3.383, 5.471, 11.553], [4.418, 3.445, 7.817], [9.18, 8.419, 5.942], [9.658, 9.838, 5.266], [4.358, 3.107, 6.247], [4.987, 6.878, 5.235], [2.139, 1.494, 8.344], [9.775, 5.284, 11.784], [1.559, 10.446, 6.274], [4.446, 1.49, 12.06], [0.732, 6.16, 6.006], [6.57, 6.749, 5.725], [5.116, 7.958, 9.004], [3.713, 6.039, 5.897], [9.44, 8.628, 7.561], [3.912, 6.239, 7.501], [6.766, 0.67, 11.312], [4.1, 9.221, 9.125], [2.732, 8.727, 9.826], [8.556, 4.02, 8.323], [9.779, 0.637, 7.51], [4.64, 6.208, 14.881], [8.489, 6.311, 11.889], [2.232, 6.563, 5.504], [0.474, 2.359, 10.164], [5.623, 5.25, 9.318], [0.997, 8.512, 11.94], [8.487, 3.111, 9.68], [1.594, 7.86, 10.538], [7.074, 5.351, 5.075], [8.817, 5.601, 8.646], [9.527, 3.68, 12.045], [9.993, 3.36, 5.837], [0.005, 5.225, 10.329], [4.791, 10.437, 9.916], [3.708, 4.437, 5.549], [0.54, 10.207, 9.477], [3.584, 1.677, 6.158], [0.302, 5.869, 12.898], [7.146, 3.866, 5.743], [3.603, 4.28, 10.416], [2.262, 0.723, 11.054], [8.438, 9.988, 9.559], [3.16, 0.539, 12.423], [5.812, 2.971, 5.513], [9.112, 0.153, 17.158], [0.826, 6.604, 22.872], [7.829, 6.603, 22.865], [4.329, 10.484, 21.395], [6.078, 2.649, 22.495], [7.828, 10.486, 21.396], [6.078, 4.12, 21.102], [9.581, 6.648, 20.91], [9.578, 2.648, 22.502], [7.717, 1.642, 14.765], [6.628, 6.065, 15.338], [4.318, 5.451, 19.277], [4.477, 7.865, 13.532], [6.08, 6.647, 20.91], [9.579, 4.12, 21.111], [4.269, 4.12, 17.609], [6.534, 4.275, 14.401], [2.43, 2.868, 17.509], [6.103, 6.778, 18.746], [7.829, 5.234, 21.392], [7.824, 3.796, 22.922], [4.766, 1.38, 14.897], [0.829, 5.236, 21.398], [4.41, 9.435, 17.11], [4.34, 0.123, 19.219], [9.282, 7.831, 13.895], [2.781, 5.252, 14.877], [2.722, 1.346, 18.768], [4.478, 2.641, 18.965], [2.878, 4.666, 12.879], [2.575, 1.4, 20.913], [2.577, 9.372, 21.111], [9.473, 1.441, 18.741], [9.438, 8.04, 17.411], [2.542, 7.173, 13.85], [0.826, 10.486, 21.398], [6.08, 1.397, 20.912], [2.902, 2.005, 15.452], [2.575, 6.651, 20.914], [9.771, 3.132, 17.704], [4.328, 5.235, 21.394], [4.134, 3.693, 15.62], [4.33, 6.601, 22.868], [6.335, 2.807, 17.034], [9.577, 9.371, 21.106], [4.329, 3.794, 22.921], [4.416, 7.887, 18.432], [6.079, 9.369, 21.106], [6.119, 1.445, 18.804], [7.825, 0.118, 19.274], [4.417, 8.839, 15.324], [0.828, 1.354, 22.873], [8.314, 5.351, 16.181], [7.992, 4.146, 17.7], [2.578, 2.648, 22.498], [7.794, 5.455, 19.186], [7.827, 9.045, 22.923], [0.825, 9.046, 22.923], [2.851, 5.515, 17.083], [6.721, 7.854, 16.857], [2.606, 6.613, 18.788], [2.577, 7.899, 22.499], [4.329, 9.043, 22.922], [0.828, 3.797, 22.925], [0.84, 6.499, 15.551], [7.828, 1.354, 22.872], [7.577, 8.134, 19.223], [4.328, 1.352, 22.867], [2.578, 4.121, 21.109], [9.578, 1.4, 20.916], [6.079, 7.897, 22.495], [9.577, 7.898, 22.496], [0.74, 9.116, 15.001], [1.675, 3.547, 14.962], [0.835, 0.646, 19.166], [6.22, 2.554, 15.092], [6.21, 10.408, 17.334], [9.203, 0.923, 15.422], [0.932, 4.168, 17.607], [0.708, 7.623, 13.562], [0.563, 8.049, 16.499], [2.325, 1.257, 13.627], [7.734, 2.599, 19.12], [2.993, 0.417, 16.917], [3.684, 9.53, 12.674], [5.93, 5.342, 17.252], [1.64, 3.165, 13.068], [9.249, 6.866, 19.123], [0.974, 5.578, 19.178], [7.827, 9.227, 17.736], [4.535, 6.519, 11.98], [1.919, 8.266, 17.743]]}, "structure_after_r2SCAN": {"cell_angstrom": [10.5, 10.5, 28.0], "elements": "Si Si Si Si O Si O O O O O O O O Si O Si O O O O Si Si O Si O Si Si O Si O Si O O Si O O Si Si O Si O O O Si O Si O O O O O O O O Si O O O Si O O O O O O Si O O O Si O O O O Hf Hf Hf O O Hf O Hf O Hf O O Hf O O Hf Hf O O Hf Hf O O Hf Hf O O O O Hf O O Hf O Hf O O Hf O O O O O O O Hf O O O O Hf Hf O O O O O Hf Hf O O O O O O O O Hf Hf O O O Ta O Li Li Ta Ta O O O O O Li Li O Ta O O", "tags": "10110101010010101001100110010000001010010001110011011111001011010101111012222222211112211112212111111122111221212121221211121121221112221212222211111111111111111111", "positions_angstrom": [[8.265, 7.631, 12.757], [0.029, 0.477, 6.066], [5.414, 1.174, 10.73], [1.409, 1.055, 9.753], [0.359, 4.674, 5.426], [9.548, 2.56, 10.822], [9.82, 3.483, 7.448], [9.225, 1.103, 11.485], [0.684, 6.24, 7.636], [6.876, 7.344, 13.567], [0.181, 1.954, 5.414], [3.672, 9.9, 7.718], [0.237, 7.593, 9.689], [10.15, 7.222, 5.437], [4.821, 3.835, 9.333], [7.643, 7.976, 5.515], [10.316, 6.164, 9.003], [6.54, 6.491, 7.313], [8.519, 3.264, 5.146], [8.217, 9.033, 11.947], [2.302, 6.379, 10.81], [5.299, 6.483, 8.325], [2.772, 0.63, 7.116], [5.623, 2.537, 9.887], [8.186, 10.409, 11.096], [7.267, 3.893, 7.368], [9.726, 9.904, 8.586], [3.445, 5.41, 11.481], [4.418, 3.445, 7.817], [9.18, 8.419, 5.942], [9.658, 9.838, 5.266], [4.358, 3.107, 6.247], [4.987, 6.878, 5.235], [2.139, 1.494, 8.344], [9.893, 5.257, 11.756], [1.559, 10.446, 6.274], [4.466, 1.489, 11.988], [0.732, 6.16, 6.006], [6.57, 6.749, 5.725], [5.143, 7.96, 8.994], [3.713, 6.039, 5.897], [9.44, 8.628, 7.561], [3.912, 6.239, 7.501], [6.789, 0.631, 11.332], [4.125, 9.217, 9.109], [2.759, 8.705, 9.792], [8.556, 4.02, 8.323], [9.779, 0.637, 7.51], [4.868, 6.051, 14.718], [8.636, 6.315, 11.828], [2.232, 6.563, 5.504], [0.515, 2.337, 10.175], [5.648, 5.245, 9.305], [1.114, 8.464, 11.923], [8.512, 3.1, 9.676], [1.65, 7.81, 10.505], [7.074, 5.351, 5.075], [8.817, 5.601, 8.646], [9.588, 3.672, 12.03], [9.993, 3.36, 5.837], [0.076, 5.166, 10.28], [4.838, 10.431, 9.878], [3.708, 4.437, 5.549], [0.544, 10.19, 9.468], [3.584, 1.677, 6.158], [0.428, 5.814, 12.872], [7.146, 3.866, 5.743], [3.631, 4.217, 10.354], [2.305, 0.646, 11.016], [8.438, 9.995, 9.551], [3.241, 0.464, 12.358], [5.812, 2.971, 5.513], [9.389, -0.078, 16.96], [1.133, 6.399, 22.701], [8.136, 6.399, 22.694], [4.636, 10.28, 21.224], [6.385, 2.445, 22.324], [8.136, 10.282, 21.225], [6.386, 3.915, 20.931], [9.888, 6.444, 20.738], [9.885, 2.444, 22.331], [7.867, 1.366, 14.547], [6.858, 5.834, 15.149], [4.626, 5.237, 19.111], [4.646, 7.773, 13.433], [6.387, 6.443, 20.738], [9.886, 3.916, 20.94], [4.555, 3.925, 17.455], [6.726, 4.061, 14.195], [2.708, 2.73, 17.405], [6.425, 6.548, 18.569], [8.136, 5.03, 21.221], [8.132, 3.592, 22.751], [4.933, 1.195, 14.747], [1.136, 5.032, 21.227], [4.582, 9.248, 17.043], [4.601, -0.072, 19.056], [9.443, 7.804, 13.856], [3.017, 5.147, 14.786], [2.998, 1.191, 18.626], [4.793, 2.437, 18.792], [2.956, 4.588, 12.797], [2.882, 1.196, 20.742], [2.884, 9.168, 20.94], [9.764, 1.218, 18.544], [9.763, 7.85, 17.403], [2.72, 7.086, 13.788], [1.134, 10.282, 21.227], [6.387, 1.192, 20.741], [3.103, 1.871, 15.355], [2.882, 6.446, 20.743], [10.069, 2.913, 17.523], [4.636, 5.031, 21.222], [4.38, 3.526, 15.463], [4.637, 6.397, 22.697], [6.607, 2.576, 16.833], [9.885, 9.167, 20.935], [4.636, 3.59, 22.75], [4.762, 7.679, 18.314], [6.386, 9.164, 20.934], [6.412, 1.226, 18.624], [8.132, -0.091, 19.099], [4.624, 8.644, 15.264], [1.135, 1.15, 22.702], [8.563, 5.094, 15.948], [8.29, 3.916, 17.486], [2.885, 2.444, 22.327], [8.107, 5.233, 18.981], [8.134, 8.841, 22.752], [1.132, 8.842, 22.752], [3.156, 5.365, 16.94], [7.082, 7.584, 16.685], [2.931, 6.437, 18.636], [2.884, 7.695, 22.328], [4.636, 8.839, 22.751], [1.136, 3.592, 22.754], [1.058, 6.462, 15.54], [8.136, 1.149, 22.701], [7.832, 7.94, 19.092], [4.635, 1.148, 22.696], [2.886, 3.917, 20.938], [9.885, 1.195, 20.744], [6.386, 7.693, 22.324], [9.884, 7.693, 22.324], [0.949, 9.056, 14.936], [1.887, 3.461, 14.945], [1.123, 0.438, 18.996], [6.413, 2.34, 14.902], [6.446, 10.144, 17.206], [9.34, 0.498, 15.134], [1.209, 4.02, 17.37], [0.878, 7.561, 13.539], [0.86, 8.021, 16.474], [2.406, 1.152, 13.578], [8.025, 2.378, 18.915], [3.211, 0.276, 16.788], [3.824, 9.472, 12.602], [6.207, 5.124, 17.059], [1.735, 3.104, 13.076], [9.553, 6.635, 18.958], [1.285, 5.412, 19.0], [8.094, 8.988, 17.581], [4.627, 6.434, 11.88], [2.335, 8.158, 17.615]]}, "run_times": ["melt and quench of 2 cells with the learned potential PET-MAD, 64 runs (164 atoms): 1,994 to 6,087 s each on 4 vCPUs (AMD EPYC, Intel Xeon).", "r²SCAN relaxation, 128 runs (164 atoms): 133 to 857 s each on 16 vCPUs (AMD EPYC, Intel Xeon).", "HSE06 single point, 4 runs (164 atoms): 592 to 781 s each on 16 vCPUs (AMD EPYC, Intel Xeon)."]}